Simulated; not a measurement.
{"formula": "Ca8As5Cl", "space_group": "I-4", "property": "effective masses", "method": {"name": "r²SCAN+rVV10 without spin–orbit coupling or phonons, as the bare bands' conductivity masses, averaged over each edge's carriers at 300 K", "program": "The DFT code and BoltzTraP2 26.3.1", "known_error": "In our tests against HSE06 with spin–orbit coupling, r²SCAN's mean masses were 8% off for the electrons of 12 semiconductors and 13% off for the holes of nine, which were mostly too light."}, "notes": ["A carrier's mass is the harmonic mean over directions.", "The distance to the next band is the least at one k-point, among the states within 0.1 eV of the edge.", "Spin–orbit coupling splits a degenerate valence top, and can make the holes' density-of-states mass lighter.", "The remaining notes are on the crystal's structure and ground state.", "The gap in r²SCAN+rVV10 is typically 20 to 30% too narrow, by our tests."], "values": {"electron_mass_mₑ": 0.73, "electron_masses_by_direction_mₑ": {"in the ab plane": 2.1, "along c": 0.31}, "electron_density_of_states_mass_mₑ": 0.94, "effective_density_of_conduction_states_at_300_K_per_cm3": 2.3e+19, "conduction_bottom_at": "Γ", "distance_to_the_next_conduction_band_eV": 0.17, "hole_mass_mₑ": 0.65, "hole_masses_by_direction_mₑ": {"in the ab plane": 0.58, "along c": 0.89}, "hole_density_of_states_mass_mₑ": 1.1, "effective_density_of_valence_states_at_300_K_per_cm3": 2.8e+19, "valence_top_at": "Γ", "distance_to_the_next_valence_band_eV": 0.0}, "structure": {"cell": {"a": 8.877, "c": 8.912}, "sites": [["Ca", "8g", 0.0695, 0.1732, 0.304], ["Ca", "8g", 0.0733, 0.3118, 0.9294], ["As", "2a", 0, 0, 0], ["As", "8g", 0.1327, 0.2496, 0.6174], ["Cl", "2c", 0, 0.5, 0.25]], "relaxed_in": "r²SCAN+rVV10", "starting_structure": "a calculated one from the Alexandria database"}, "ground_state": {"method": "r²SCAN+rVV10", "program": "dft", "energy_above_hull_meV_per_atom": 0, "magnetic_order": "none"}, "notes_on_the_results": {"notes": ["Two bands meet at the valence top, to within 5 meV."]}, "run_times": {"this_property": ["r²SCAN+rVV10 single point with band energies, 6 runs (14 atoms, 3×3×3 k-mesh): from 14 s (bands at 32 k-points) to 43 s (bands at 320 k-points) on 16 vCPUs, summing to 2.9 min.", "BoltzTraP2, band interpolation and Boltzmann transport (14 atoms, 9 bands, 613 irreducible k-points): 16 s on 4 vCPUs (AMD EPYC).", "Together these used 47 vCPU-minutes."]}}